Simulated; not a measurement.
{"formula": "Na3Co(AsO4)(CO3)", "space_group": "P2_1", "property": "Bader charges", "method": {"name": "r²SCAN+U (U = 2.3 eV on Co), with Bader's analysis of the density", "program": "our DFT code", "known_error": "In our tests on over 100 crystals, our DFT code's and VASP's mean charges of an element differed by 0.01 e in the median, and by about 0.3 e at most, in perchlorates, where our DFT code's match a calculation with all the electrons."}, "notes": ["Sites are numbered by element in the order of the structure's list, and are given only where an element's atoms differ by 0.05 e or more.", "A Bader charge is not an oxidation state: in a salt it's usually smaller, and in an alloy it also counts how the atoms share the space.", "Our own script averages the atoms' charges, and gives any maximum of the density on a bond between two like atoms of a non-metal or metalloid to those atoms.", "The remaining notes are on the crystal's structure and ground state.", "In our tests on oxides, the gap in r²SCAN with a U missed measured ones by 0.5 eV on average, and was about as often too wide as too narrow.", "r²SCAN+U can choose the wrong magnetic order, or give one to a crystal that really has none.", "With a U, an order of the d orbitals can distort a crystal far more than it really does."], "structure": {"cell": {"a": 5.132, "b": 6.751, "c": 9.067, "beta": 90.31}, "sites": [["Na", "2a", 0.2283, 0, 0.0799], ["Na", "2a", 0.2468, 0.7497, 0.7457], ["Na", "2a", 0.2479, 0.2492, 0.7461], ["Co", "2a", 0.2126, 0.5031, 0.3511], ["C", "2a", 0.2761, 0.4999, 0.0586], ["As", "2a", 0.3059, 0.9999, 0.4147], ["O", "2a", 0.0563, 0.503, 0.1278], ["O", "2a", 0.1686, 0.9986, 0.5824], ["O", "2a", 0.2221, 0.1967, 0.3092], ["O", "2a", 0.2265, 0.8031, 0.3073], ["O", "2a", 0.2779, 0.4996, 0.9168], ["O", "2a", 0.3655, 0.4987, 0.5597], ["O", "2a", 0.4898, 0.4968, 0.1329]], "relaxed_in": "r²SCAN+U (U = 2.3 eV on Co)", "starting_structure": "a calculated one from the Materials Project"}, "values": {"mean_charges_e": {"Na": 0.89, "Co": 1.44, "C": 2.34, "As": 2.8, "O": -1.32}, "charges_of_unlike_sites_e": {"O1": -1.33, "O2": -1.3, "O3": -1.31, "O4": -1.31, "O5": -1.38, "O6": -1.3, "O7": -1.35}, "mean_basin_volumes_Å3": {"Na": 8.5, "Co": 9.9, "C": 3.5, "As": 7.7, "O": 15.8}}, "ground_state": {"method": "r²SCAN+U", "program": "our DFT code", "energy_above_hull_meV_per_atom": 0, "magnetic_order": "antiferromagnetic"}, "notes_on_the_results": {"notes": ["The remaining notes are on the crystal's structure and ground state.", "The crystal's structure is within 0.1 Å of space group P2_1/m.", "The crystal's relaxation began in space group P2_1/m with 26 atoms in the primitive cell, and didn't keep that symmetry."]}, "run_times": {"this_property": ["Our DFT code, r²SCAN+U single point with Bader charges (52 atoms, 60 k-points, spin-polarised): 3.6 min on 16 vCPUs (Intel Xeon)."]}}